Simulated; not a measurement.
{"formula": "GaBO3", "space_group": "R-3c", "property": "the gap in a hybrid made for molecules, with unscreened exchange at long range", "method": {"name": "a long-range corrected hybrid, starting from the crystal as relaxed in r²SCAN", "program": "dft", "settings": {"hybrid": "CAM-B3LYP"}, "run_in": "CAM-B3LYP", "as_run": ["The DFT code calculated the crystal as relaxed in r²SCAN, with no atom moved, in CAM-B3LYP, which has 19% exact exchange at short range and 65% at long range, with parameters fitted to molecules."], "in_general": "CAM-B3LYP (Yanai et al., 2004) and LC-ωPBE (Vydrov and Scuseria, 2006) lack a crystal's screening. Spin–orbit coupling and zero-point motion are left out. Allowing for those, in our tests CAM-B3LYP's gaps were 1 to 3 eV too wide in semiconductors and main-group oxides, and LC-ωPBE's 4 to 5, reaching 5 and 7 with partly filled d shells. CAM-B3LYP was within about 1 eV in alkali halides and alkaline-earth fluorides. The DFT code gives the levels and the moments. Our own scripts find the band edges, taking levels between the k-mesh's points from a like hybrid of shorter range."}, "notes": ["The DFT code calculated the crystal as relaxed in r²SCAN, with no atom moved, in CAM-B3LYP, which has 19% exact exchange at short range and 65% at long range, with parameters fitted to molecules."], "structure": {"cell": {"a": 4.572, "c": 14.198}, "sites": [["Ga", "6b", 0, 0, 0], ["B", "6a", 0, 0, 0.25], ["O", "18e", 0.301, 0, 0.25]], "relaxed_in": "r²SCAN", "starting_structure": "a measured one from the Crystallography Open Database"}, "values": {"band_gap_by_CAM-B3LYP_in_eV": 9.62}, "notes_on_the_results": {"notes": ["Band gap (CAM-B3LYP): 9.62 eV, direct, at Γ. r²SCAN's own gap is 5.03 eV, and direct."]}, "run_times": {"this_calculation": ["CAM-B3LYP single point (10 atoms, 4×4×4 k-mesh): 10 s on 16 vCPUs (AMD EPYC).", "The DFT code, double-range-separated hybrid single point with band energies (10 atoms, 4×4×4 k-mesh, bands at 1 k-point): 34 s on 16 vCPUs (Intel Xeon).", "Together these used 12 vCPU-minutes."]}}